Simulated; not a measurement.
{"formula": "Mg4P6N12S", "space_group": "I-43m", "property": "surface energy and band edges", "of": {"face": "(2 1 1)", "terminations": ["2 N, with N at 0.37 Å beneath it as cut", "2 P, with 2 N at 0.29 Å and N at 0.44 Å beneath it as cut"]}, "method": {"name": "r²SCAN on a slab", "program": "dft"}, "notes": ["The cut breaks 4.8 P–N (1.63 Å), 3.6 Mg–N (2.07 Å) and 1.2 Mg–S (2.46 Å) bonds per nm², for the two new faces together.", "The slab's two sides differ, so its energy and stress are their means, and any pair of numbers is in the order of the terminations.", "The slab is bare and stoichiometric. A learned potential (PET-OMat) chose its cut.", "The remaining notes are on the crystal's structure and ground state.", "The gap in r²SCAN is typically 20 to 30% too narrow, by our tests."], "caution": "Some of these results are doubtful; see the notes after them.", "structure": {"cell": {"a": 8.285}, "sites": [["Mg", "8c", 0.1713, 0.1713, 0.1713], ["P", "12d", 0.25, 0.5, 0], ["N", "24g", 0.1428, 0.1428, 0.4173], ["S", "2a", 0, 0, 0]], "relaxed_in": "r²SCAN", "starting_structure": "a measured one from the Crystallography Open Database", "slab": {"atoms": 138, "thickness_A": 20.3, "surface_cell": {"a": 7.18, "b": 11.72, "gamma": 90.0}}}, "values": {"mean_surface_energy_J_per_m2": null, "ionisation_energy_eV": null, "electron_affinity_eV": null}, "ground_state": {"method": "r²SCAN", "program": "dft", "energy_above_hull_meV_per_atom": 0, "magnetic_order": "none"}, "notes_on_the_results": {"notes": ["As cut, the slab has an electric field inside, from a polar cut or from charge that passes between its sides, and it wasn't relaxed. Another termination of this face needn't have one. Such a field tilts a slab's levels, and makes its energy depend on its thickness. So its figures are unreliable, and none is given as a value."], "on_the_method": {"known_error": "None applies, since it gives no value."}}, "run_times": {"this_property": ["The learned potential PET-OMat, first guess at the structure, which DFT may not use (23 atoms): 9 s on 4 vCPUs (AMD EPYC).", "The learned potential PET-OMat, screening and relaxations of candidate slabs, 4 runs: from 1.8 min (at most 128 atoms, 1 face) to 4.8 min (at most 200 atoms, 2 faces) on 16 vCPUs (Intel Xeon), summing to 14 min.", "r²SCAN single point, 19 runs: from 19 s (69 atoms, 9 k-points, cell with vacuum) to 12 min (138 atoms, 40 k-points, cell with vacuum) on 16 vCPUs, summing to 43 min.", "r²SCAN single point, 5 runs: from 12 s (23 atoms, 54 k-points) to 68 s (46 atoms, 30 k-points) on 4 vCPUs (AMD EPYC), summing to 2.7 min.", "r²SCAN relaxation in a fixed cell, 7 runs (cell with vacuum): from 25 s (69 atoms, 4 k-points, 6 steps) to 8.7 min (138 atoms, 24 k-points, 8 steps) on 16 vCPUs (AMD EPYC), summing to 17 min.", "r²SCAN single point with band energies, 3 runs (cell with vacuum): from 83 s (115 atoms, 9 k-points, bands at 16 k-points) to 9.7 min (138 atoms, 40 k-points, bands at 17 k-points) on 16 vCPUs (AMD EPYC), summing to 14 min.", "r²SCAN single point with band energies (23 atoms, 3×3×3 k-mesh, bands at 1 k-point): 9 s on 4 vCPUs (AMD EPYC).", "HSE06 single point with band energies (23 atoms, 3×3×3 k-mesh, bands at 2 k-points): 22 s on 16 vCPUs (AMD EPYC).", "HSE06 single point, 3 runs (cell with vacuum): from 29 min (69 atoms, 4 k-points) to 3.2 h (92 atoms, 6 k-points) on 16 vCPUs (AMD EPYC), summing to 4.5 h.", "Together these used 97 vCPU-hours.", "These runs were for 6 cuts of its faces together."]}}